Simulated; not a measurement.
{"formula": "C14H18O2", "space_group": "P-1", "property": "orbital make-up of the electronic states", "method": {"name": "r²SCAN+rVV10, with Löwdin's projections of the states", "program": "our DFT code", "known_error": "In our tests on 61 crystals, our DFT code and VASP agreed within 0.05 eV on a centre and 1 point on a share nine times in ten, but another choice of orbitals often changes a share by 10 to 60% of itself, and typically moves a centre by 0.1 eV, or by 0.3 for an early metal's d and 0.7 for a metal's p."}, "notes": ["Our DFT code projects the states on free atoms' orbitals, made orthogonal by Löwdin's method, and our own script averages over energy, so counts and shares are approximate.", "A shell's centre is the mean energy of the middle 80% of its filled states, over all its element's atoms, and its marks are the means around their 10% and 90% points. Its count includes its share of the bonds, so a formally empty shell has one too.", "What a shell has below the lowest energy that is counted, as in the 2s bands of N, O and F, is left out, so its count can be short.", "Energies are from the valence-band top, and states are counted down to −12 eV. A shell may have gaps between its marks, so its centre is a mean and needn't be a level. Weight in a distant band can pull a mark far out, and the centre too.", "The shares of the highest filled and the lowest empty state are means over any states that are degenerate with them. Those within 0.3 eV can differ, since a flatter band nearby can outweigh that state.", "The rest of the states lies in shells that aren't named, such as most elements' outer s, or in no orbital, as between the atoms.", "The remaining notes are on the crystal's structure and ground state.", "In a crystal of molecules, the gap in r²SCAN+rVV10 was typically 35 to 45% narrower than by G₀W₀ in our tests."], "values": {"filled_shells": {"C 2p": {"electrons_per_atom": 2.9, "centre_eV": -4.59, "lower_mark_eV": -8.7, "upper_mark_eV": -1.1}, "H 1s": {"electrons_per_atom": 0.7, "centre_eV": -4.99, "lower_mark_eV": -9.3, "upper_mark_eV": -1.8}, "O 2p": {"electrons_per_atom": 4.7, "centre_eV": -3.7, "lower_mark_eV": -7.7, "upper_mark_eV": -0.6}}, "shares_within_0.3_eV_of_the_valence_band_top_percent": {"C 2p": 69, "O 2p": 21, "H 1s": 8, "the rest": 2}, "shares_within_0.3_eV_of_the_conduction_band_bottom_percent": {"C 2p": 62, "O 2p": 23, "H 1s": 9, "the rest": 7}, "shares_of_the_highest_filled_state_percent": {"C 2p": 69, "O 2p": 20, "H 1s": 9, "the rest": 2}, "shares_of_the_lowest_empty_state_percent": {"C 2p": 61, "O 2p": 22, "H 1s": 10, "the rest": 7}}, "structure": {"cell": {"a": 7.974, "b": 8.258, "c": 8.27, "alpha": 98.7, "beta": 100.72, "gamma": 90.77}, "sites": [["C", "2i", 0.0275, 0.2688, 0.0517], ["C", "2i", 0.0552, 0.8447, 0.2558], ["C", "2i", 0.0753, 0.7086, 0.1141], ["C", "2i", 0.092, 0.2957, 0.5475], ["C", "2i", 0.1045, 0.1717, 0.6696], ["C", "2i", 0.1734, 0.1911, 0.0792], ["C", "2i", 0.2687, 0.3831, 0.5659], ["C", "2i", 0.2701, 0.2111, 0.8067], ["C", "2i", 0.2756, 0.118, 0.9531], ["C", "2i", 0.305, 0.3944, 0.8593], ["C", "2i", 0.308, 0.4838, 0.7377], ["C", "2i", 0.3499, 0.6629, 0.7607], ["C", "2i", 0.4044, 0.2534, 0.5616], ["C", "2i", 0.4122, 0.1659, 0.7104], ["H", "2i", 0.0266, 0.6819, 0.8405], ["H", "2i", -0.0021, 0.3868, 0.572], ["H", "2i", 0.0496, 0.96, 0.2046], ["H", "2i", 0.0481, 0.5876, 0.1451], ["H", "2i", 0.0494, 0.2324, 0.4199], ["H", "2i", 0.1206, 0.0504, 0.6007], ["H", "2i", 0.2106, 0.7102, 0.1047], ["H", "2i", 0.2282, 0.1807, 0.2076], ["H", "2i", 0.2343, -0.0107, 0.9064], ["H", "2i", 0.259, 0.7254, 0.6773], ["H", "2i", 0.2692, 0.4586, 0.468], ["H", "2i", 0.2973, 0.8891, 0.348], ["H", "2i", 0.3328, 0.4449, 0.9909], ["H", "2i", 0.355, 0.7206, 0.8894], ["H", "2i", 0.3778, 0.16, 0.4499], ["H", "2i", 0.4081, 0.1129, 1.0157], ["H", "2i", 0.4751, 0.6851, 0.7295], ["H", "2i", 0.4688, 0.6921, 0.4342], ["O", "2i", 0.1979, 0.8552, 0.3904], ["O", "2i", 0.4765, 0.9292, 0.2508]], "relaxed_in": "r²SCAN+rVV10", "starting_structure": "a measured one from the Crystallography Open Database"}, "ground_state": {"method": "r²SCAN+rVV10", "program": "our DFT code", "energy_above_hull_meV_per_atom": 159, "magnetic_order": "none"}, "notes_on_the_results": {"notes": ["The remaining notes are on the crystal's structure and ground state.", "Its volume ends 8% smaller than in the measured structure from which it began. The calculation leaves out thermal and zero-point expansion."]}, "run_times": {"this_property": ["Our DFT code, r²SCAN+rVV10 single point with density of states (68 atoms, 36 k-points, 7×7×7 k-mesh for the density of states): 3.3 min on 16 vCPUs (Intel Xeon)."]}}